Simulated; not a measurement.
{"formula": "MnSb4O12", "space_group": "P1", "property": "relaxed structure and formation energy", "method": {"name": "r²SCAN+U (U = 1.7 eV on Mn)", "program": "dft", "known_error": "On oxides and halides with a U in our tests, it missed measured formation enthalpies by 0.03 eV per atom and volumes by 1% on average. Its competing phases and elements may have used any of our builds. Put on one zero, their energies agreed within 0.13 meV per atom in nine of ten, but about one magnetic run in fifty ended in another state."}, "notes": ["A learned potential took the relaxation's first steps, and DFT finished it. No distortion of lower symmetry was looked for, except any that an order of spins or orbitals brings, so the crystal may be unstable against one.", "The values with spin–orbit coupling rest on a further run, with no atom moved and the spins started along c. All the others leave it out.", "The hull is built from a list of measured and predicted phases of these elements, in the same method. Most of those were relaxed by a learned potential and then loosely by DFT, which in a few left the potential's cell as it was.", "The energies of the metals with a U, and of O₂, F₂ and Cl₂, each have a shift that is fitted to measured formation enthalpies.", "A label such as Sb1 counts that element's sites, in the structure's order.", "The formation energy is relative to Mn's fitted energy, rhombohedral Sb and O₂'s fitted energy.", "Our list of phases has no other structure of this formula, so none was compared.", "The relaxed crystal is itself among the listed phases, one from the Materials Project.", "In our tests on oxides, the gap in r²SCAN with a U missed measured ones by 0.5 eV on average, and was about as often too wide as too narrow.", "r²SCAN+U can choose the wrong magnetic order, or give one to a crystal that really has none."], "structure": {"cell": {"a": 4.995, "b": 5.426, "c": 7.442, "alpha": 95.66, "beta": 90.75, "gamma": 90.9}, "sites": [["Mn", "1a", -0.0003, 0.0006, 0.0001], ["Sb", "1a", 0.0006, 0.3882, 0.3203], ["Sb", "1a", 0.4939, 0.8562, 0.7846], ["Sb", "1a", 0.5072, 0.8647, 0.3096], ["Sb", "1a", 0.9879, 0.3901, 0.789], ["O", "1a", 0.1522, 0.379, 0.562], ["O", "1a", 0.1692, 0.7032, 0.8907], ["O", "1a", 0.1744, 0.05, 0.2238], ["O", "1a", 0.285, 0.1589, 0.8849], ["O", "1a", 0.3128, 0.5575, 0.2323], ["O", "1a", 0.3544, 0.8856, 0.5512], ["O", "1a", 0.6519, 0.5333, 0.7379], ["O", "1a", 0.661, 0.8595, 0.0447], ["O", "1a", 0.6871, 0.185, 0.3682], ["O", "1a", 0.8226, 0.6941, 0.3755], ["O", "1a", 0.8353, 0.0385, 0.7666], ["O", "1a", 0.8841, 0.3243, 0.047]], "relaxed_in": "r²SCAN+U (U = 1.7 eV on Mn)", "before_relaxation": {"source": "a calculated one from the Materials Project", "space_group": "P1", "cell": {"a": 5.083, "b": 5.503, "c": 7.551, "alpha": 95.26, "beta": 90.73, "gamma": 90.86}, "sites": [["Mn", "1a", 0, 0, 0], ["Sb", "1a", 0.0001, 0.3865, 0.3201], ["Sb", "1a", 0.495, 0.8584, 0.7853], ["Sb", "1a", 0.5072, 0.8632, 0.3099], ["Sb", "1a", 0.9878, 0.3932, 0.7889], ["O", "1a", 0.1533, 0.3785, 0.5619], ["O", "1a", 0.1712, 0.7038, 0.8906], ["O", "1a", 0.1741, 0.0499, 0.2253], ["O", "1a", 0.2848, 0.16, 0.8852], ["O", "1a", 0.3133, 0.5562, 0.2323], ["O", "1a", 0.3539, 0.8859, 0.5515], ["O", "1a", 0.6519, 0.535, 0.7363], ["O", "1a", 0.6604, 0.8582, 0.0443], ["O", "1a", 0.6859, 0.1842, 0.3693], ["O", "1a", 0.8235, 0.6934, 0.375], ["O", "1a", 0.8365, 0.0404, 0.7671], ["O", "1a", 0.8842, 0.3244, 0.0468]]}}, "values": {"formation_energy_eV_per_atom": -1.535, "energy_above_hull_meV_per_atom": 50, "band_gap_eV": 1.92, "density_g_per_cm3": 6.07, "volume_Å3_per_atom": 11.8, "magnetic_order": "antiferromagnetic", "kind_of_order_is_decided_in_this_method": true, "net_moment_μB_per_formula_unit": 0.0, "formation_energy_with_spin_orbit_eV_per_atom": -1.525, "band_gap_with_spin_orbit_eV": 1.92, "dimensions_of_bonding": 3, "is_polar": true, "nearest_neighbours_Å": {"Mn–O": 1.86, "Sb–O": 1.88}, "neighbours": {"Mn": "6 O at 1.86 to 1.95 Å [MnO₆ octahedron, angles 79 to 106°]", "Sb1, Sb2, Sb3 and Sb4": "6 O at 1.88 to 2.12 Å [SbO₆ octahedron, uneven bonds, angles 72 to 101°]", "O1, O5, O6, O7, O9 and O10": "2 Sb at 1.88 to 1.96 Å (131 to 145° apart)", "O2, O3, O4, O8, O11 and O12": "1 Mn at 1.86 to 1.95 Å and 2 Sb at 1.97 to 2.12 Å"}, "shortest_distances_of_other_pairs_Å": {"Mn–Sb": 2.76, "Sb–Sb": 3.49}, "lowest_mixture_of_other_formulas": [{"formula": "Sb2O5", "space_group": "C2/c", "share_of_atoms": 0.618, "formation_energy_eV_per_atom": -1.521}, {"formula": "MnSbO4", "space_group": "Cmmm", "share_of_atoms": 0.353, "formation_energy_eV_per_atom": -1.83, "structure_is_by_analogy": true}, {"formula": "O2", "share_of_atoms": 0.029}], "energy_above_that_mixture_meV_per_atom": 50}, "notes_on_the_results": {"notes": ["Through its 6 O, Mn shares a face with 1 Sb, edges with 3 Sb, and corners with 3 Sb. Through its 6 O, each Sb shares a face with 0 to 1 Mn, edges with 0 to 2 Mn, and corners with 0 to 2 Mn and 6 Sb (Sb–O–Sb 125 to 145°).", "Occupations of the d shells' natural orbitals, out of 1 for each spin, with U = 1.7 eV on Mn: Mn, majority 0.99 × 3, 0.49, 0.48 and minority 0.33, 0.32, 0.15, 0.13, 0.11.", "Whether the band gap is direct is left open, since the calculated cell, of 34 atoms, is nearly 4 copies of a smaller one, whose bands it folds together."]}, "run_times": {"relaxation_and_ground_state": ["The learned potential PET-OMat, first guess at the structure, which DFT may not use (17 atoms): 10 s on 4 vCPUs (AMD EPYC).", "r²SCAN+U single point, 14 runs (spin-polarised): from 6 s (17 atoms, 60 k-points, light settings) to 52 s (34 atoms, 100 k-points) on 16 vCPUs (AMD EPYC), summing to 4.5 min.", "r²SCAN+U single point (17 atoms, 60 k-points, light settings): 19 s on 4 vCPUs (AMD EPYC).", "r²SCAN+U relaxation (17 atoms, 54 k-points, spin-polarised, 7 steps): 28 s on 16 vCPUs (AMD EPYC).", "r²SCAN+U single point with band energies, 4 runs (34 atoms, spin-polarised): from 24 s (18 k-points, bands at 16 k-points) to 2.5 min (100 k-points, bands at 124 k-points) on 16 vCPUs (AMD EPYC), summing to 5.6 min.", "r²SCAN+U+SOC single point with band energies (34 atoms, 18 k-points, bands at 16 k-points): 64 s on 16 vCPUs (AMD EPYC).", "Together these used 3.1 vCPU-hours."]}}